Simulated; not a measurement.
{"formula": "Mn3CrTe8", "space_group": "R-3m", "property": "one free layer's structure and bands, and the energy to peel it off the crystal", "method": {"name": "r²SCAN+rVV10", "program": "dft", "known_error": "Layers with moments or a Hubbard U are all but untested against measurement, and in our tests of r²SCAN+rVV10 on others its exfoliation energies lay within the wide scatter of measurements for three crystals and 35% under the one measurement for a fourth, and of gapless layers only graphene has been compared, whose work function it put 0.3 eV too low."}, "notes": ["The layer's values leave out spin–orbit coupling.", "The free layer keeps the order of spins that it has within the crystal, and no other was tried.", "r²SCAN can give a metal moments that the real one lacks, so the layer's may be false, and so may the bands that it has with them.", "The shortest contact between the crystal's layers is Te–Te.", "The layer was relaxed with about 14 Å of vacuum between its images, keeping its symmetry, and wasn't tested for distortions or unstable vibrations. Its cell is converged to about 0.3% by its stress, with any steps made between relaxations in fixed cells.", "The space group and the ground state are the bulk crystal's, as are the sizes of the errors in the later notes, though their warnings about the method hold for the layer too.", "The remaining notes are on the crystal's structure and ground state.", "r²SCAN+rVV10 can give a metal moments that are too large, or that the real one lacks, and can choose the wrong order."], "caution": "Some of these results are doubtful; see the notes after them.", "values": {"exfoliation_energy_meV_per_Å2": 22.0, "exfoliation_energy_meV_per_atom": 93, "exfoliation_energy_from_a_better_stacking_meV_per_Å2": 23.8, "layer_band_gap_eV": 0.0, "layer_states_at_fermi_level_per_eV_per_atom": 0.22, "layer_work_function_eV": 5.04, "layer_magnetic_order": "ferromagnetic", "layer_net_moment_μB_per_formula_unit": 11.59, "layer_thickness_between_outermost_nuclei_Å": 3.16, "layer_strain_when_freed_percent": -1.4, "layer_spacing_in_the_crystal_Å": 6.35, "shortest_contact_between_layers_Å": 3.95}, "structure": {"free_layer": {"layer_group_in_its_standard_setting": "p-3m1", "cell": {"a": 7.566, "b": 7.566, "gamma": 120.0}, "columns": ["element", "x", "y", "height_Å", "moment_within_its_sphere_μB"], "atoms": [["Mn", 0.0, 0.5, 0.0, 3.46], ["Mn", 0.5, 0.0, 0.0, 3.46], ["Mn", 0.5, 0.5, 0.0, 3.46], ["Cr", 0.0, 0.0, 0.0, 2.99], ["Te", 0.3342, 0.1671, -1.581, -0.18], ["Te", 0.8329, 0.1671, -1.581, -0.18], ["Te", 0.8329, 0.6658, -1.581, -0.18], ["Te", 0.3333, 0.6667, -1.557, -0.19], ["Te", 0.6667, 0.3333, 1.557, -0.19], ["Te", 0.1671, 0.3342, 1.581, -0.18], ["Te", 0.1671, 0.8329, 1.581, -0.18], ["Te", 0.6658, 0.8329, 1.581, -0.18]], "relaxed_in": "r²SCAN+rVV10"}, "bulk_crystal": {"cell": {"a": 7.674, "c": 19.061}, "sites": [["Mn", "9d", 0.5, 0, 0.5], ["Cr", "3b", 0, 0, 0.5], ["Te", "6c", 0, 0, 0.2471], ["Te", "18h", 0.1667, 0.8333, 0.0856]], "relaxed_in": "r²SCAN+rVV10", "starting_structure": "a calculated one from the Alexandria database"}}, "ground_state": {"method": "r²SCAN+rVV10", "program": "dft", "energy_above_hull_meV_per_atom": 9, "magnetic_order": "ferromagnetic"}, "notes_on_the_results": {"notes": ["By an estimate from runs of rigid layers, the crystal would gain 1.8 meV/Å² by sliding its layers to another stacking."]}, "run_times": {"this_property": ["r²SCAN+rVV10 single point, 10 runs (12 atoms, spin-polarised): from 13 s (64 k-points, cell with vacuum) to 2.2 min (704 k-points) on 16 vCPUs (AMD EPYC), summing to 11 min.", "r²SCAN+rVV10 relaxation in a fixed cell, 3 runs (12 atoms, 64 k-points, spin-polarised, cell with vacuum): from 21 s (5 steps) to 23 s (4 steps) on 16 vCPUs (AMD EPYC), summing to 66 s.", "r²SCAN+rVV10 single point with band energies (12 atoms, 64 k-points, bands at 51 k-points, spin-polarised, cell with vacuum): 44 s on 16 vCPUs (AMD EPYC).", "Together these used 3.5 vCPU-hours."]}}